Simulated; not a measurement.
{"formula": "Ag2CrO2(PO4)", "space_group": "C2/m", "property": "surface energy and band edges", "of": {"face": "(2 0 -1)", "termination": "2 Ag, with O at 0.14 Å beneath it as cut"}, "method": {"name": "r²SCAN on a slab, with HSE06 for the band edges that are marked so", "program": "dft", "known_error": "Magnets with a gap are untested, and on ten faces of other crystals ionisation energies were on average 0.8 eV too low in r²SCAN and 0.4 eV off in HSE06, and up to 1.7 and 1.1 too low."}, "notes": ["The slab was started in the crystal's magnetic order, and no other was tried at the face.", "The band edges are the crystal's own, and leave out the face's states in the gap.", "The moments are sizes, for each element's outermost atoms, however deep those lie. Each is within a sphere whose radius is about 0.4 of its atom's shortest bond, so a change in that bond at the face changes the value by that alone.", "The cut breaks 14.6 Ag–O (2.29 to 2.59 Å) and 3.6 Cr–O (2.05 Å) bonds per nm², besides 7.3 Ag–O (3.00 Å) contacts, for the two new faces together.", "The slab's atoms weren't shaken in DFT, so any distortion that orders the orbitals at the face may have been missed. In our tests with a U on six faces whose ions have a choice of orbitals, shaking lowered two surface energies, by 12 and 23%.", "The slab is bare and stoichiometric. A learned potential (PET-OMat) chose its cut and starting positions, from which r²SCAN relaxed it, with its middle held. A reconstruction may have been missed.", "The remaining notes are on the crystal's structure and ground state.", "r²SCAN can choose the wrong magnetic order, or give one to a crystal that really has none."], "caution": "Some of these results are doubtful; see the notes after them.", "structure": {"cell": {"a": 12.199, "b": 6.316, "c": 6.332, "beta": 91.31}, "sites": [["Ag", "8j", 0.1041, 0.2547, 0.1262], ["Cr", "4i", 0.1186, 0, 0.5796], ["P", "4i", 0.3458, 0, 0.3437], ["O", "4i", 0.0088, 0, 0.3035], ["O", "4i", 0.2121, 0, 0.7589], ["O", "4i", 0.2183, 0, 0.3238], ["O", "4i", 0.3939, 0, 0.1224], ["O", "8j", 0.1162, 0.3042, 0.5317]], "relaxed_in": "r²SCAN", "starting_structure": "a calculated one from the Open Quantum Materials Database", "slab": {"atoms": 200, "thickness_A": 22.2, "surface_cell": {"a": 9.25, "b": 12.63, "gamma": 110.0}}}, "values": {"surface_energy_J_per_m2": 0.36, "ionisation_energy_eV": 6.4, "electron_affinity_eV": 5.69, "ionisation_energy_hse06_eV": 7.46, "electron_affinity_hse06_eV": 5.43, "gap_at_face_eV": 0.41, "filled_surface_states_above_valence_top_eV": 0.3, "tensile_surface_stress_averaged_over_directions_N_per_m": -0.4, "outer_atoms_move_out_from_slab_middle_A": {"Ag": -0.76}, "moment_within_spheres_of_topmost_atoms_μB": {"Cr": 0.8}, "their_moment_within_spheres_in_the_crystal_μB": {"Cr": 0.82}}, "ground_state": {"method": "r²SCAN", "program": "dft", "energy_above_hull_meV_per_atom": 53, "magnetic_order": "antiferromagnetic", "kind_of_order_is_decided_in_this_method": false}, "notes_on_the_results": {"notes": ["In r²SCAN+U (U = 1 eV on Cr) the crystal has a gap of 0.47 eV. Here it's relaxed and cut without the U, which our slabs keep only for closed shells, or for magnets with a clear gap. The slab's d or f electrons may still have settled in other orbitals than the crystal's, which isn't checked directly.", "The remaining notes are on the crystal's structure and ground state.", "The magnetic order is undecided, since the lowest states are too close to rank with confidence.", "The gap depends on the order: in r²SCAN and on the same k-points, another state, with a net moment of 1.0 μB per formula unit, has a gap that is 0.26 eV narrower.", "Without a U, the gap in r²SCAN of a compound with moments on an open d shell can be several times too narrow."]}, "run_times": {"this_property": ["The learned potential PET-OMat, first guess at the structure, which DFT may not use (40 atoms): 26 s on 4 vCPUs (AMD EPYC).", "The learned potential PET-OMat, screening and relaxations of candidate slabs, 5 runs: from 8 s (at most 96 atoms) to 13 min (at most 200 atoms, 7 faces) on 16 vCPUs (Intel Xeon), summing to 32 min.", "r²SCAN relaxation in a fixed cell, 6 runs (spin-polarised, cell with vacuum): from 2.6 min (80 atoms, 9 k-points, 10 steps) to 9.6 min (200 atoms, 6 k-points, 7 steps) on 16 vCPUs (AMD EPYC), summing to 33 min.", "r²SCAN single point, 12 runs (spin-polarised): from 35 s (40 atoms, 72 k-points) to 7.6 min (200 atoms, 12 k-points, cell with vacuum) on 16 vCPUs, summing to 29 min.", "r²SCAN single point with band energies, 5 runs (spin-polarised): from 14 s (40 atoms, 18 k-points, bands at 1 k-point) to 12 min (200 atoms, 12 k-points, bands at 14 k-points, cell with vacuum) on 16 vCPUs (AMD EPYC), summing to 29 min.", "HSE06 single point with band energies (40 atoms, 18 k-points, bands at 2 k-points, spin-polarised): 2.6 min on 32 vCPUs (Intel Xeon).", "HSE06 single point, 3 runs (4 k-points, spin-polarised, cell with vacuum): from 11 min (80 atoms) to 14 min (120 atoms) on 16 vCPUs, summing to 38 min.", "Together these used 44 vCPU-hours.", "These runs were for 3 cuts of its faces together."]}}